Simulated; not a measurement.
{"film": "amorphous InGaZnO₄ of low density (5.53 g/cm³)", "defect": "one added H", "method": "Plane-wave PAW DFT in VASP 6.6.1, with the potentials In_d, Ga_d_GW, Zn, O and H, at 450 eV, in a periodic amorphous cell of about 72 metal atoms, made self-consistent at the one k-point (¼, ¼, ¼). Each run begins with a rough one in PBEsol, which in a charged cell gives a BRMIX warning, as it starts from neutral atoms. Every run is a single point at a structure that r²SCAN relaxed in our DFT code, in a cell that a learned potential had quenched. A defect's structure is a minimum from a search about one site. It needn't be the lowest there, nor its charge the stable one. The cell has one defect for about 100 O, and a uniform background cancels any charge. Its O are matched to the perfect film's by the least movement, which also names any vacant site, and a distance from the defect is from the nearest of that site and its H. r²SCAN and LAK are meta-GGAs, and HSE06 is a screened hybrid. A quadrupole coupling, as NMR sees it, is C_Q = eQV_zz/h, where V_zz is the largest principal value in size of the electric field gradient at the nucleus, with the atoms at rest and no spin. η is that tensor's asymmetry, from 0 to 1, and near 1 the sign of C_Q means little. Q is 2.85783 for ²H, −25.58 for ¹⁷O, 772 for ¹¹⁵In, 107 for ⁷¹Ga and 122 for ⁶⁷Zn, in mb (Pyykkö, Mol. Phys. 116, 1328, 2018), the last good to 8%. The cores are frozen, so their polarisation is left out. The atoms described are any H, any hydroxyl's O, the nearest metal to any H on metal and, where electrons are trapped, the nearby metal or pair of metals whose spheres gain most s electrons in r²SCAN. Beside an H, those must also match the metals that hold the electrons in our DFT code. If that leaves no O or no metal, the most changed one is added, which is that within 4 Å whose 1s level the defect moves most, up or down. In, Ga and Zn count as bonded to O within 2.65, 2.35 and 2.5 Å, and to H within 2.45, 2.2 and 2.25, and H to O within 1.3.", "film's_making": "The film is modelled by 8 cubic, periodic and stoichiometric cells of 168 atoms, with no surface and no hydrogen of their own. A learned potential cooled each from a melt, at 10 K/ps from 1,900 to 700 K, in a swollen box that it then released, which left it less dense, with wider voids. r²SCAN relaxed the cells to zero pressure, though a cube keeps a shear stress of about 1 GPa, and aged them: it put a vacancy (neutral, and +2) or a proton at each O, or a hydride beside each metal atom, relaxed, undid that and relaxed again, and kept any form that was over 0.04 eV lower with no O–O or metal–metal bond. A wider search can still find lower ones. A sputtered or ALD film isn't made so, and its structure may differ.", "known_errors": "Against PySCF's r²SCAN with all electrons in 11 small molecules, the gradients at In, Ga and Zn were on average 10 to 12% too small with the usual potentials, and 2 to 4% with semicore ones, which free the next s and p shells. With either they were about 4% too small at O, and 3% too large at H. In four cells of amorphous InGaZnO₄, semicore potentials raised In's by 10%, Ga's by 9% and Zn's by 4%. No value here is corrected for that. In five defects' cells with the usual potentials, a cutoff of 600 eV or four k-points moved an element's in r²SCAN by under 1% on average. No larger cell was tried, and no second code has repeated a film.", "lab_check": "Against seven measured couplings of Zn, Ga and O in crystalline oxides and hydroxides, r²SCAN's median miss was 20%, which misses our bar of 15%, LAK's 20% and HSE06's 18%. r²SCAN's were 20 to 26% too small at three Ga, 43% at the one Zn, and up to 17% too large at three O. With semicore potentials, which we tried afterwards, its median miss was 18%. We found none at In or H, or in a film.", "series": "Quadrupole couplings: added H atoms in amorphous InGaZnO₄ of low density (5.53 g/cm³)", "cell": {"name": "cell 4, site 86", "atoms_with_no_defect": "In24 Ga24 Zn24 O96", "side_Å": 13.16, "film's_density_g/cm³": 5.53}, "charge": "−1", "hydrogen_is": "a hydroxyl", "atoms_within_4_Å_of_the_defect_or_described_below,_by_their_numbers_in_this_cell,_xyz_in_Å": "H 168: 0.00 0.00 0.00; O 167: 0.80 0.29 -0.48; O 163: -0.78 -0.04 1.87; In 16: 1.35 2.09 0.70; Ga 25: 1.03 0.13 -2.38; O 109: -2.15 1.28 -1.40; Ga 40: -2.31 -1.06 1.78; O 146: 1.94 1.13 2.37; In 5: -0.78 -3.15 -0.48; O 100: -0.36 -0.78 -3.23; Ga 47: -0.96 2.52 -2.08; In 2: 0.92 -0.45 3.27; O 86: 0.16 3.33 -0.84; O 107: 0.61 1.87 -2.88; O 76: 0.79 -3.25 0.96; In 6: -1.17 1.91 2.73; O 165: -2.38 -2.26 -1.43; In 15: 2.62 -2.40 0.47; O 133: -3.51 0.08 0.91; Ga 32: -3.24 1.70 0.09; In 17: -2.64 -0.51 -2.49; O 126: -1.95 -2.83 1.29; O 159: 2.65 -0.63 -2.59; O 154: 0.14 3.33 1.95; O 151: 3.91 0.31 0.09; O 166: -2.42 2.90 1.23", "about_this_form": ["Its H is bonded as at charge +1, and metals nearby trap the two further electrons. Except in Ga-rich films with no In, such forms nearly always lie over their site's form at +1 in HSE06, even with the Fermi level at the conduction edge."], "nuclei": [{"nucleus": "²H of atom 168", "is": "a hydroxyl's H", "neighbours_(and_how_many_O_each_metal_has)": "nearest O at 0.974 and 2.03 Å; its O has Ga at 1.93 Å (4 O), In at 2.22 Å (5 O)", "C_Q_MHz": {"r²SCAN": 0.272, "LAK": 0.272, "HSE06": 0.273}, "η": {"r²SCAN": 0.08, "LAK": 0.08, "HSE06": 0.08}}, {"nucleus": "¹⁷O of atom 167", "is": "a hydroxyl's O", "neighbours_(and_how_many_O_each_metal_has)": "Ga at 1.93 Å (4 O), In at 2.22 Å (5 O); H at 0.974 Å", "from_the_defect_Å": 0.97, "in_the_perfect_film": "Ga at 1.84 Å (4 O), In at 2.10 Å (5 O), In at 2.16 Å (5 O)", "moved_from_there_Å": 0.18, "in_the_perfect_film_in_r²SCAN": {"C_Q_MHz": 4.61, "η": 0.46}, "C_Q_MHz": {"r²SCAN": 6.88, "LAK": 6.73, "HSE06": 7.02}, "η": {"r²SCAN": 0.82, "LAK": 0.91, "HSE06": 0.81}}, {"nucleus": "¹¹⁵In of atom 15", "is": "a metal with a share of the trapped electrons", "neighbours": "O at 2.07 and 2.21 Å; nearest metal Ga at 2.78 Å", "from_the_defect_Å": 3.59, "in_the_perfect_film": "O at 2.01, 2.08, 2.10, 2.14 and 2.28 Å; nearest metal In at 2.99 Å", "moved_from_there_Å": 1.59, "s_electrons_gained_in_r²SCAN": 0.29, "in_the_perfect_film_in_r²SCAN": {"C_Q_MHz": 314, "η": 0.64}, "C_Q_MHz": {"r²SCAN": -572, "LAK": -575, "HSE06": -598}, "η": {"r²SCAN": 0.84, "LAK": 0.82, "HSE06": 0.82}}], "other_atoms_within_4_Å": {"columns": "the atom (and its neighbours), its distance from the defect in Å, C_Q in MHz in the perfect film in r²SCAN, the same here in r²SCAN, LAK and HSE06, and η here in r²SCAN", "rows": ["O 163 (In2Ga) 2.03 3.99 -3.23 -3.03 -3.36 0.88", "In 16 (5 O) 2.59 218 -274 -272 -292 0.54", "Ga 25 (4 O) 2.60 14.6 -21.0 -21.2 -22.1 0.76", "O 109 (InGa2) 2.86 6.36 6.00 5.52 6.25 0.18", "Ga 40 (4 O) 3.10 25.4 25.0 24.9 25.9 0.53", "O 146 (In2Zn, was In3Zn) 3.27 3.51 5.95 5.53 6.16 0.29", "In 5 (5 O) 3.28 260 327 322 345 0.37", "O 100 (In2GaZn) 3.34 -2.72 -2.63 -2.53 2.75 0.97", "Ga 47 (4 O) 3.41 15.2 15.9 15.9 16.4 0.47", "In 2 (6 O) 3.42 -193 191 190 199 0.41", "O 86 (InGa2Zn, was InGaZn) 3.44 2.56 2.56 2.33 2.67 0.76", "O 107 (Ga3) 3.48 5.44 4.52 4.25 4.60 0.23", "O 76 (In3) 3.48 4.80 3.10 2.89 3.28 0.36", "In 6 (5 O) 3.53 208 232 230 245 0.71", "O 165 (In2Zn) 3.58 4.94 5.15 4.64 5.44 0.41", "O 133 (InGa2) 3.63 5.15 5.01 4.65 5.25 0.78", "Ga 32 (4 O) 3.66 -13.0 -12.3 -12.2 -12.7 0.30", "In 17 (5 O) 3.66 -209 -202 -199 -214 0.57", "O 126 (In2GaZn) 3.68 -2.39 -2.26 -2.25 -2.28 0.32", "O 159 (InGa2) 3.76 5.15 -5.22 -5.00 -5.37 0.90", "O 154 (In3Zn) 3.86 4.04 3.65 3.43 3.85 0.44", "O 151 (Ga2Zn, was InGa2) 3.92 5.62 4.79 4.57 4.89 0.71", "O 166 (In2GaZn) 3.98 -2.35 -2.16 -2.13 -2.21 0.39"]}, "run_times": ["r²SCAN ground state, with core levels and field gradients, in VASP, 2 runs (168 to 169 atoms): 605 to 758 s each on 16 vCPUs (AMD EPYC).", "LAK ground state, with core levels and field gradients, in VASP (169 atoms): 669 s on 16 vCPUs (Intel Xeon).", "HSE06 ground state, with core levels and field gradients, in VASP (169 atoms): 2,956 s on 16 vCPUs (AMD EPYC)."]}